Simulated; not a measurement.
{"material": "amorphous SiO₂/largely crystalline HfO₂ with an oxide layer of 75% Ta and 25% Gd", "family": "dipole layers between amorphous silica and largely crystalline hafnia", "design": {"dopant": "Gd", "codopant": "Ta", "share": 75}, "added_cations_1e14_per_cm2": {"Gd": 1.81, "Ta": 5.44}, "method": "Learned potentials made this structure. NEP89 quenched the two films, and PET-MAD relaxed them, and then, with every mass set to 25 u, melted the middle of the stack at 5000 K, held it at 3200 K for 4.5 ps, cooled it to 1400 K in 9 ps and then to 100 K, and relaxed it. r²SCAN in VASP at 420 eV (PAW, Γ point, dipole correction) then relaxed it for up to 12 steps, towards 0.12 eV/Å. Atoms tagged 0 stayed where the potentials put them, and those tagged 2 moved as one body. A threshold shift is the vacuum step of a blank, which is the same stack with a layer of HfO₂, less this stack's. The learned potential is poor for open 4f shells, so it melted Y in place of Gd, and only the DFT relaxation tells the two apart. There Gd is trivalent, with its 4f electrons held in the core, so their levels are left out of the gap. Our DFT code has no PAW file of Eu, Gd or Yb with 4f in the core, so VASP calculated these cells. The undoped ones are our DFT code's.", "check_against_measurements": "This method missed its check: for six elements, differences between mean shifts were 0.32 V off, where 0.25 was allowed and predicting no change gives 0.44. That supports a large change's direction, and not its size. The other quantities are unchecked. Measured with Gd alone, in other stacks: about −0.35 V from a cap of unknown dose, though +0.11 V without the gate's silicon overlayer (Caraveo-Frescas et al., Applied Physics Letters, 2012).", "limits": "There is no silicon channel, gate metal or fixed charge, and the layer was put at the interface by hand. The potentials have no explicit long-range electrostatics. PET-MAD's energies favour large dipoles more than r²SCAN's do, so it probably exaggerates differences between layers. The slab's free faces can set its gap. The melt's height is fixed by an assumed volume for each oxide, which the added thickness mostly repeats.", "note": "This is one small glass. Its step scatters from glass to glass by 0.6 to 1.2 V, depending on the layer, so only the mean of many is a prediction. A state's shares are of its weight inside VASP's PAW spheres, and another division would give other shares.", "zero_of_the_shifts": "The blank only adds HfO₂ to HfO₂, which should shift nothing, yet its vacuum step lies 0.26 ± 0.05 V from that of the stack with no layer, for an unknown cause. So the zero of these shifts is unsure by about that much, and those from the blank were mostly more negative than the measured ones. This layer's mean shift is negative from the blank and positive from the stack with no layer, so the calculation doesn't show which way it moves a threshold.", "threshold_shift_of_all_cells_V": {"mean": -0.2, "standard_error": 0.069, "cells": 125, "mean_from_the_stack_with_no_layer": 0.067}, "r2SCAN": {"vacuum_step_hafnia_less_silica_eV": -1.419, "slab_gap_eV": 3.804, "highest_filled_state_shares": {"Si": 0.0, "O": 0.94, "Hf": 0.03, "Ta": 0.02, "Gd": 0.0}, "lowest_empty_state_shares": {"Si": 0.0, "O": 0.14, "Hf": 0.43, "Ta": 0.42, "Gd": 0.0}, "threshold_shift_V": -0.498, "largest_force_left_eV_per_angstrom": 0.373, "dopants": {"Gd": {"effective_coordination_number": 5.51, "oxygen_bond_angstrom": 2.305, "share_of_its_oxygens_on_Si": 0.0, "share_of_its_oxygens_on_Hf": 0.55}, "Ta": {"effective_coordination_number": 4.95, "oxygen_bond_angstrom": 1.932, "share_of_its_oxygens_on_Si": 0.19, "share_of_its_oxygens_on_Hf": 0.54}}, "Si_O_Si_bridges": 45, "oxygens_on_one_Si": 6, "O_O_bonds": 0}, "structure_from_the_learned_potentials": {"cell_angstrom": [10.5, 10.5, 30.0], "elements": "Si Si O O Si O Si O O O O O Si O O O Si O O O O Si O O Si O O O O O Si O O O O O O Si O O Si O O O Si O O O O O O Si O Si O O O Si O Si Si O Si Si Si Si Si O Si O Si O O O O Hf O Hf O O Hf O O Hf Hf Hf O Hf Hf O Hf O O O O O O O O Hf Hf O O O Hf Hf O Hf O O O O O Hf O O Hf Hf O O O Hf O O O O O Hf O O O Hf Hf O O O O Hf Hf Hf O O O O O O Ta O O O O Ta Ta O O O Gd O O Gd Ta O O O O Ta O O O Ta", "tags": "11101100101010010100111100111001100011101110011100100000011110100000011022212222111112112111122221212221221222112112221111211121112221221121212111111111111111111111111111", "positions_angstrom": [[10.346, 6.655, 13.205], [1.611, 5.147, 11.106], [9.319, 7.74, 10.186], [8.092, 8.083, 7.934], [0.343, 3.173, 9.172], [9.654, 8.061, 12.78], [3.524, 4.917, 7.959], [3.116, 3.634, 7.015], [2.85, 0.105, 10.86], [4.098, 6.416, 5.467], [4.496, 3.009, 11.659], [0.769, 2.7, 6.038], [1.573, 10.413, 11.834], [2.774, 8.664, 6.437], [2.64, 6.227, 7.6], [7.524, 1.354, 9.949], [5.498, 5.743, 6.1], [0.928, 4.664, 9.652], [1.29, 6.825, 5.512], [4.812, 10.078, 6.031], [6.302, 3.983, 10.04], [4.809, 3.333, 10.109], [0.52, 6.094, 11.836], [3.905, 8.226, 10.389], [6.309, 0.128, 6.226], [5.06, 5.32, 7.606], [5.82, 6.404, 10.54], [3.043, 5.943, 11.18], [3.665, 4.278, 9.448], [6.863, 2.955, 7.669], [2.055, 2.389, 6.994], [5.543, 10.157, 10.518], [10.319, 2.261, 15.677], [10.346, 6.828, 7.853], [1.585, 2.335, 8.553], [8.13, 5.674, 8.947], [2.112, 9.654, 13.159], [6.93, 0.329, 11.084], [7.219, 3.731, 13.541], [6.619, 6.899, 6.044], [0.407, 2.698, 11.994], [10.332, 2.433, 10.497], [8.061, 5.15, 11.501], [3.594, 10.123, 8.466], [2.75, 7.057, 6.206], [1.294, 0.349, 16.976], [5.042, 2.001, 9.23], [8.104, 9.754, 11.424], [6.418, 1.572, 5.466], [9.166, 7.465, 5.612], [9.657, 3.301, 12.804], [3.431, 10.082, 6.86], [10.021, 4.987, 6.101], [7.791, 7.989, 6.326], [2.642, 0.963, 6.496], [6.151, 4.342, 5.492], [6.517, 0.387, 7.811], [4.381, 6.908, 11.197], [0.99, 1.291, 12.522], [4.015, 9.817, 10.022], [8.516, 4.445, 12.902], [9.66, 3.036, 8.022], [7.082, 5.373, 10.224], [9.029, 7.041, 8.773], [10.364, 6.546, 6.242], [6.956, 3.012, 6.036], [6.589, 1.735, 8.696], [8.534, 3.008, 5.639], [9.867, 3.431, 6.447], [9.139, 5.678, 13.766], [9.455, 8.84, 11.369], [7.341, 9.453, 5.773], [5.936, 7.424, 24.528], [8.329, 9.173, 22.52], [3.129, 0.423, 24.475], [0.001, 9.362, 17.23], [5.608, 2.174, 22.716], [9.746, 0.42, 23.006], [5.936, 0.424, 24.528], [3.079, 9.175, 22.518], [1.434, 6.127, 16.202], [6.685, 0.876, 16.531], [9.829, 3.867, 20.925], [3.555, 2.162, 19.871], [8.18, 6.155, 16.685], [7.08, 9.173, 24.105], [9.515, 7.281, 20.842], [6.972, 2.17, 20.583], [4.494, 7.424, 23.001], [8.42, 2.121, 19.279], [8.447, 9.212, 20.354], [9.202, 8.43, 18.615], [8.213, 4.298, 16.305], [5.608, 5.673, 22.715], [3.078, 2.175, 22.518], [0.687, 0.42, 24.531], [3.078, 5.677, 22.519], [0.321, 9.254, 15.248], [8.377, 3.925, 24.48], [7.677, 5.849, 20.526], [1.832, 5.671, 24.106], [5.936, 3.925, 24.529], [0.357, 9.172, 22.718], [1.838, 7.553, 20.67], [7.081, 5.673, 24.106], [1.832, 2.172, 24.106], [3.157, 2.16, 17.9], [7.081, 2.173, 24.106], [0.686, 3.922, 24.534], [3.127, 3.924, 24.474], [1.863, 7.848, 17.331], [10.192, 6.507, 17.103], [8.328, 2.175, 22.521], [3.152, 5.954, 20.226], [7.822, 5.92, 18.589], [3.128, 7.424, 24.477], [9.744, 7.421, 23.006], [4.495, 3.925, 23.002], [6.849, 9.402, 18.862], [6.879, 0.1, 20.957], [3.313, 9.538, 15.797], [0.371, 7.197, 19.301], [0.356, 5.672, 22.719], [6.737, 4.151, 20.785], [1.647, 3.754, 11.957], [4.393, 7.531, 20.935], [0.356, 2.172, 22.721], [2.328, 9.599, 20.466], [6.947, 7.729, 20.741], [3.741, 4.016, 20.605], [0.688, 7.422, 24.531], [1.833, 9.17, 24.105], [9.744, 3.921, 23.007], [3.756, 9.287, 18.918], [8.378, 7.424, 24.48], [8.378, 0.422, 24.478], [4.146, 0.251, 20.904], [5.471, 9.188, 20.359], [4.496, 0.425, 23.003], [10.332, 2.148, 20.135], [5.607, 9.174, 22.715], [9.654, 0.32, 20.889], [8.328, 5.676, 22.521], [0.265, 2.634, 18.256], [3.557, 6.69, 15.739], [1.83, 4.226, 16.28], [5.634, 2.734, 13.195], [4.742, 7.124, 12.795], [6.549, 1.254, 12.362], [0.881, 9.246, 19.158], [2.486, 1.576, 15.194], [1.346, 2.423, 16.666], [4.877, 6.172, 14.458], [1.747, 1.121, 20.262], [6.415, 6.321, 15.383], [0.946, 6.632, 14.377], [4.458, 0.966, 16.497], [4.159, 6.627, 18.474], [4.69, 4.438, 13.973], [8.584, 2.364, 17.024], [7.312, 9.641, 17.05], [5.442, 8.93, 16.789], [8.127, 8.273, 16.109], [8.988, 0.141, 17.268], [5.456, 1.946, 19.355], [3.824, 8.056, 17.357], [0.318, 9.695, 11.098], [1.583, 5.606, 19.054], [5.021, 1.804, 14.589], [1.853, 10.278, 14.959]]}, "structure_after_r2SCAN": {"cell_angstrom": [10.5, 10.5, 30.0], "elements": "Si Si O O Si O Si O O O O O Si O O O Si O O O O Si O O Si O O O O O Si O O O O O O Si O O Si O O O Si O O O O O O Si O Si O O O Si O Si Si O Si Si Si Si Si O Si O Si O O O O Hf O Hf O O Hf O O Hf Hf Hf O Hf Hf O Hf O O O O O O O O Hf Hf O O O Hf Hf O Hf O O O O O Hf O O Hf Hf O O O Hf O O O O O Hf O O O Hf Hf O O O O Hf Hf Hf O O O O O O Ta O O O O Ta Ta O O O Gd O O Gd Ta O O O O Ta O O O Ta", "tags": "11101100101010010100111100111001100011101110011100100000011110100000011022212222111112112111122221212221221222112112221111211121112221221121212111111111111111111111111111", "positions_angstrom": [[10.244, 6.625, 13.116], [1.553, 5.18, 11.062], [9.327, 7.802, 10.149], [8.092, 8.083, 7.934], [0.339, 3.169, 9.162], [9.521, 8.019, 12.749], [3.524, 4.917, 7.959], [3.116, 3.634, 7.015], [2.838, 0.12, 10.869], [4.098, 6.416, 5.467], [4.432, 2.889, 11.614], [0.769, 2.7, 6.038], [1.606, 10.445, 11.909], [2.774, 8.664, 6.437], [2.64, 6.227, 7.6], [7.459, 1.395, 10.009], [5.498, 5.743, 6.1], [0.918, 4.665, 9.604], [1.29, 6.825, 5.512], [4.812, 10.078, 6.031], [6.259, 3.97, 10.061], [4.772, 3.296, 10.095], [0.402, 6.109, 11.72], [3.867, 8.241, 10.334], [6.309, 0.128, 6.226], [5.06, 5.32, 7.606], [5.76, 6.401, 10.468], [2.972, 5.989, 11.123], [3.651, 4.28, 9.449], [6.863, 2.955, 7.669], [2.055, 2.389, 6.994], [5.523, 10.147, 10.518], [9.948, 2.086, 15.435], [10.346, 6.828, 7.853], [1.585, 2.335, 8.553], [8.13, 5.674, 8.947], [2.228, 9.76, 13.237], [6.884, 0.328, 11.123], [7.138, 3.685, 13.464], [6.619, 6.899, 6.044], [0.376, 2.72, 11.985], [10.323, 2.439, 10.482], [7.99, 5.188, 11.489], [3.594, 10.123, 8.466], [2.75, 7.057, 6.206], [0.876, 0.131, 16.801], [5.021, 1.997, 9.173], [8.107, 9.793, 11.402], [6.418, 1.572, 5.466], [9.166, 7.465, 5.612], [9.583, 3.302, 12.746], [3.431, 10.082, 6.86], [10.021, 4.987, 6.101], [7.791, 7.989, 6.326], [2.642, 0.963, 6.496], [6.151, 4.342, 5.492], [6.517, 0.387, 7.811], [4.332, 6.927, 11.134], [0.993, 1.338, 12.502], [3.99, 9.837, 10.021], [8.437, 4.431, 12.861], [9.66, 3.036, 8.022], [7.034, 5.373, 10.191], [9.029, 7.041, 8.773], [10.364, 6.546, 6.242], [6.956, 3.012, 6.036], [6.589, 1.735, 8.696], [8.534, 3.008, 5.639], [9.867, 3.431, 6.447], [9.062, 5.65, 13.739], [9.446, 8.865, 11.366], [7.341, 9.453, 5.773], [5.103, 7.324, 24.344], [7.496, 9.073, 22.337], [2.296, 0.323, 24.292], [-0.473, 9.039, 16.836], [4.774, 2.074, 22.533], [8.912, 0.32, 22.822], [5.103, 0.324, 24.345], [2.246, 9.075, 22.335], [1.248, 6.027, 16.046], [6.264, 0.479, 16.477], [9.048, 3.709, 20.737], [2.807, 1.998, 19.898], [8.009, 6.053, 16.519], [6.247, 9.073, 23.922], [8.748, 7.284, 20.714], [6.302, 2.061, 20.34], [3.661, 7.324, 22.818], [7.746, 1.897, 19.05], [7.696, 9.164, 20.203], [8.391, 8.474, 18.397], [8.108, 4.227, 16.175], [4.774, 5.573, 22.532], [2.245, 2.075, 22.335], [-0.146, 0.32, 24.348], [2.245, 5.577, 22.336], [0.302, 8.994, 15.015], [7.544, 3.825, 24.296], [7.09, 5.741, 20.32], [0.999, 5.571, 23.923], [5.103, 3.825, 24.346], [-0.476, 9.072, 22.535], [1.032, 7.37, 20.528], [6.248, 5.573, 23.923], [0.998, 2.071, 23.923], [2.436, 2.111, 17.985], [6.248, 2.073, 23.923], [-0.147, 3.822, 24.351], [2.294, 3.824, 24.291], [1.722, 7.749, 16.979], [9.971, 6.679, 16.903], [7.495, 2.075, 22.338], [2.418, 5.817, 20.136], [8.032, 5.849, 18.544], [2.295, 7.324, 24.294], [8.911, 7.321, 22.823], [3.662, 3.825, 22.818], [6.18, 9.545, 18.788], [6.119, 0.064, 20.911], [3.416, 9.552, 16.01], [-0.44, 6.919, 19.141], [-0.477, 5.572, 22.536], [6.11, 4.066, 20.404], [1.582, 3.817, 11.956], [3.546, 7.526, 20.788], [-0.477, 2.072, 22.538], [1.655, 9.316, 20.192], [6.191, 7.558, 20.41], [3.076, 3.88, 20.602], [-0.145, 7.321, 24.348], [1.0, 9.07, 23.922], [8.911, 3.821, 22.824], [3.291, 9.096, 18.755], [7.544, 7.324, 24.297], [7.544, 0.322, 24.295], [3.391, 0.111, 20.739], [4.799, 9.112, 20.233], [3.663, 0.325, 22.82], [9.619, 1.996, 19.931], [4.773, 9.074, 22.532], [8.92, 0.203, 20.71], [7.495, 5.576, 22.338], [-0.352, 2.41, 18.073], [3.395, 6.406, 15.658], [1.358, 4.096, 16.219], [5.542, 2.705, 13.207], [4.682, 7.173, 12.723], [6.44, 1.14, 12.468], [0.274, 8.846, 18.784], [2.295, 1.471, 15.289], [0.883, 2.267, 16.543], [4.762, 6.138, 14.338], [1.014, 0.86, 20.085], [6.36, 6.087, 15.182], [0.904, 6.514, 14.22], [4.175, 1.192, 16.72], [3.607, 6.311, 18.495], [4.578, 4.465, 13.708], [8.14, 2.131, 16.733], [7.023, 9.318, 17.018], [5.443, 8.027, 16.809], [8.052, 8.138, 15.893], [8.679, -0.042, 16.88], [4.714, 1.807, 19.165], [3.608, 7.763, 17.313], [0.354, 9.668, 11.213], [0.896, 5.433, 18.946], [4.978, 2.092, 14.811], [1.841, 10.085, 15.115]]}, "run_times": ["melt and quench of 2 cells with the learned potential PET-MAD, 64 runs (170 atoms): 2,797 to 6,468 s each on 4 vCPUs (AMD EPYC, Intel Xeon).", "r²SCAN relaxation in VASP, 127 runs (170 atoms): 1,144 to 11,300 s each on 16 vCPUs (AMD EPYC, Intel Xeon).", "HSE06 single point in VASP, 4 runs (170 atoms): 1,618 to 2,633 s each on 16 vCPUs (AMD EPYC)."]}